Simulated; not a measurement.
{"formula": "La3CeO6", "space_group": "R-3", "property": "effective masses", "method": {"name": "r²SCAN+U without spin–orbit coupling or phonons, as the bare bands' conductivity masses, averaged over each edge's carriers at 300 K", "program": "The DFT code and BoltzTraP2 26.3.1"}, "notes": ["A carrier's mass is the harmonic mean over directions.", "The distance to the next band is the least at one k-point, among the states within 0.1 eV of the edge.", "A density-of-states mass is that of one band with both spins which would hold as many carriers.", "The moments are held in their order, which a real crystal may have lost at 300 K. Another order, even of nearly the same energy, can halve or double a heavy mass.", "Values are capped at 50 mₑ. A heavier mass is only rough, and the interpolation's noise can make it far too light.", "These masses can depend strongly on the U, and with the same U two codes differed by a quarter in one of our tests. Real carriers in such a crystal may hop as small polarons, which are left out.", "Coordinates of k are in the reciprocal axes of the conventional cell.", "The remaining notes are on the crystal's structure and ground state.", "In our tests on UO₂, CeO₂ and CeF₃, the gap in r²SCAN+U was about 1 to 3 eV too narrow (against the measured gaps in Chen and Kaltsoyannis, J. Phys. Chem. C 126, 11426, 2022; Lukens et al., Chemical Science, 2023; and Itoh et al., Journal of Luminescence, 2009).", "r²SCAN+U can choose the wrong magnetic order, or give one to a crystal that really has none."], "caution": "Some of these results are doubtful; see the notes after them.", "values": {"electron_mass_mₑ": 0.63, "electron_masses_by_direction_mₑ": {"in the ab plane": 0.67, "along c": 0.56}, "electron_density_of_states_mass_mₑ": 0.44, "effective_density_of_conduction_states_at_300_K_per_cm3": 7.4e+18, "conduction_bottom_at": "Γ", "distance_to_the_next_conduction_band_of_its_spin_eV": 0.59, "distance_to_the_conduction_bottom_of_the_other_spin_eV": 0.04, "hole_mass_mₑ": "over 50", "hole_masses_by_direction_mₑ": {"in the ab plane": "over 50", "along c": "over 50"}, "hole_density_of_states_mass_mₑ": 19, "effective_density_of_valence_states_at_300_K_per_cm3": 2e+21, "valence_top_at": "zone-boundary point k = (0, 1, 0.5)", "distance_to_the_next_valence_band_of_its_spin_eV": 0.2, "distance_to_the_valence_top_of_the_other_spin_eV": "over 3"}, "structure": {"cell": {"a": 10.258, "c": 12.032}, "sites": [["La", "18f", 0.0369, 0.2653, 0.2112], ["Ce", "3a", 0, 0, 0], ["Ce", "3b", 0, 0, 0.5], ["O", "18f", 0.0279, 0.1867, 0.8703], ["O", "18f", 0.0293, 0.2195, 0.4052]], "relaxed_in": "r²SCAN+U (U = 1 eV on Ce)", "starting_structure": "a calculated one from the Alexandria database"}, "ground_state": {"method": "r²SCAN+U", "program": "dft", "energy_above_hull_meV_per_atom": 17, "magnetic_order": "ferromagnetic", "kind_of_order_is_decided_in_this_method": false}, "notes_on_the_results": {"notes": ["Holes, whose edge lies at the zone-boundary point k = (0, 1, 0.5): 730 mₑ in the ab plane and 620 along c, with a harmonic mean of 690. Their density-of-states mass, that of one band with both spins which would hold as many carriers as all their valleys do, is 18.6 mₑ. At the edge's own wavevector, the next band of its spin lies 0.21 eV lower. Among the states within 0.1 eV of the edge, that vertical distance falls to about 0.20 eV. The other spin's edge lies about 3.26 eV lower.", "The gap of these bands, 0.81 eV, is well under HSE06's, 2.30, so their edges may be other states than the real ones, or have other shapes.", "The conduction band may be cerium's 4f, which r²SCAN misplaces.", "The remaining notes are on the crystal's structure and ground state.", "Another structure of this formula, one built by analogy in space group P1, lies 16 meV per atom below the crystal.", "The magnetic order is undecided, since the lowest states are too close to rank with confidence."], "on_the_method": {"known_error": "We have no test on magnets or on bands as narrow as its holes', whose masses depend strongly on the functional and the U, and whose real carriers often hop as small polarons."}}, "run_times": {"this_property": ["r²SCAN+U single point with band energies, 6 runs (20 atoms, 128 k-points, spin-polarised): from 39 s (bands at 48 k-points) to 5.7 min (bands at 320 k-points) on 16 vCPUs, summing to 14 min.", "BoltzTraP2, band interpolation and Boltzmann transport (20 atoms, 4 bands, 108 irreducible k-points): 3 s on 4 vCPUs (AMD EPYC).", "Together these used 3.8 vCPU-hours."]}}